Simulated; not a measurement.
{"formula": "Ba3Sc2H2O5", "space_group": "I4/mmm", "property": "orbital make-up of the electronic states", "method": {"name": "r²SCAN, with Löwdin's projections of the states", "program": "our DFT code", "known_error": "In our tests on 61 crystals, our DFT code and VASP agreed within 0.05 eV on a centre and 1 point on a share nine times in ten, but another choice of orbitals often changes a share by 10 to 60% of itself, and typically moves a centre by 0.1 eV, or by 0.3 for an early metal's d and 0.7 for a metal's p."}, "notes": ["Our DFT code projects the states on free atoms' orbitals, made orthogonal by Löwdin's method, and our own script averages over energy, so counts and shares are approximate.", "A shell's centre is the mean energy of the middle 80% of its filled states, over all its element's atoms, and its marks are the means around their 10% and 90% points. Its count includes its share of the bonds, so a formally empty shell has one too.", "What a shell has below the lowest energy that is counted, as in the 2s bands of N, O and F, is left out, so its count can be short.", "Energies are from the valence-band top, and states are counted down to −12 eV, or −17 for Ba 5p. A shell may have gaps between its marks, so its centre is a mean and needn't be a level. Weight in a distant band can pull a mark far out, and the centre too.", "The shares of the highest filled and the lowest empty state are means over any states that are degenerate with them. Those within 0.3 eV can differ, since a flatter band nearby can outweigh that state.", "The rest of the states lies in shells that aren't named, such as most elements' outer s, or in no orbital, as between the atoms. Most metals' empty p shells aren't projected on, so their neighbours' counts and shares take in part of that weight.", "The empty d shell of Ba is projected on for the shares, and not for the counts.", "The d shells of Ba and Sc are wide enough to take in part of the neighbours' states, so their weight in the filled states can be too high.", "These states are calculated without spin–orbit coupling, which would split Ba 5p.", "The remaining notes are on the crystal's structure and ground state.", "The gap in r²SCAN is typically 20 to 30% too narrow, by our tests."], "structure": {"cell": {"a": 4.161, "c": 22.528}, "sites": [["Ba", "2a", 0, 0, 0], ["Ba", "4e", 0, 0, 0.1728], ["Sc", "4e", 0, 0, 0.4113], ["O", "2b", 0, 0, 0.5], ["O", "8g", 0, 0.5, 0.0997], ["H", "4e", 0, 0, 0.3022]], "relaxed_in": "r²SCAN", "starting_structure": "a calculated one, made by putting other elements into a structure from the Materials Project or the Crystallography Open Database and relaxing it with the learned potential PET-OMat"}, "values": {"filled_shells": {"Ba 5p": {"electrons_per_atom": 5.9, "centre_eV": -10.87, "lower_mark_eV": -11.2, "upper_mark_eV": -10.1}, "Sc 3d": {"electrons_per_atom": 1.3, "centre_eV": -1.99, "lower_mark_eV": -3.5, "upper_mark_eV": -1.1}, "O 2p": {"electrons_per_atom": 5.2, "centre_eV": -1.51, "lower_mark_eV": -2.6, "upper_mark_eV": -0.4}, "H 1s": {"electrons_per_atom": 1.6, "centre_eV": -0.98, "lower_mark_eV": -2.3, "upper_mark_eV": -0.2}}, "shares_within_0.3_eV_of_the_valence_band_top_percent": {"O 2p": 72, "H 1s": 17, "Ba 5d": 5, "Sc 3d": 1, "the rest": 5}, "shares_within_0.3_eV_of_the_conduction_band_bottom_percent": {"Ba 5d": 66, "Sc 3d": 10, "O 2p": 4, "the rest": 20}, "shares_of_the_highest_filled_state_percent": {"O 2p": 96, "Ba 5d": 3, "the rest": 1}, "shares_of_the_lowest_empty_state_percent": {"Ba 5d": 64, "Sc 3d": 9, "O 2p": 2, "the rest": 24}}, "ground_state": {"method": "r²SCAN", "program": "our DFT code", "energy_above_hull_meV_per_atom": 0, "magnetic_order": "none"}, "notes_on_the_results": {"notes": ["The highest energy at which Ba 5p holds most of the states is −10.45 eV, and the next band begins 7.10 eV above that."]}, "run_times": {"this_property": ["Our DFT code, r²SCAN single point with density of states, 2 runs (12 atoms, 6×6×6 k-mesh, 14×14×14 k-mesh for the density of states): 10 to 35 s each on 16 vCPUs.", "Of these, the runs added for the analysis of the shells (methods run: r²SCAN) used 2.7 vCPU-minutes.", "Of these, the runs added for the analysis of the band edges (methods run: r²SCAN) used 9.3 vCPU-minutes.", "A calculation may also rest on runs that weren't added for it."]}}